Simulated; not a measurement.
{"series": "Guests making the same hops into vacancies of amorphous Hf₄₁Si₁₁N₄₈, in which only the guest changes", "guest": "Si", "host": "amorphous Hf₄₁Si₁₁N₄₈", "what": "One Si atom on a site of Hf, hopping into a vacancy of that site's element beside it. A real glass needn't diffuse by vacancies, which can close up, above all when it's warm.", "method": "Plane-wave PAW DFT in our DFT code, in neutral cells at the host's own lattice, with a Gaussian smearing of 0.1 eV and no vibrational terms. r²SCAN relaxed the atoms to about 0.025 eV/Å, and ran climbing-image elastic bands to 0.06, at the one k-point (¼, ¼, ¼) and without the program's default test that a top has only one unstable direction. Its energies are single points with a search for lower electronic states, on a shifted 2×2×2 mesh, with a smooth cutoff centred on 510 eV, and are extrapolated to no smearing. PBEsol and RPBE have the same structures, scaled to the host's volume in that functional, with no relaxation or search of their own, so a very low barrier can come out negative. They start from r²SCAN's state, or for a foreign guest from V to Ni afresh, with a moment on it.", "search": "The learned potential PET-MAD-S 1.6 tried 24 random vacancies, each with up to three of its nearest like atoms. 21 stayed open at both ends of a hop with a barrier, and each took its easiest such hop. r²SCAN ran 12 of them for the host's own atom, and these are among those that it confirmed. So they aren't a fair sample of all its sites, and probably favour that atom over a guest. A guest starts from that atom's band. The potential also relaxed three bowed paths for it, and r²SCAN ran the lowest that went another way, if that was about as low. Other neighbours' hops, and the vacancy's way back round the guest, weren't tried.", "definitions": "The substitution energy is that of exchanging a host atom for the guest, with both elements as reservoirs. It and the binding count from any lower state to which the host relaxed once its atom was put back (host_settled_by_eV). A vacancy's formation energy is against its own element too. The binding is positive where the guest makes the vacancy cheaper to form. The barrier is the path's top over its start. The activation over the host's own atom is the guest's barrier, less that atom's on the same hop and less the binding. An element's reference is its crystal, relaxed in each functional: diamond-type Si; hexagonal close-packed Hf. A rate is (kT/h) exp(−barrier/kT), with that prefactor assumed, for a guest that is already at the start. It ignores the hop back, and so is no rate of diffusion. Neighbours lie within 0.45 Å of the sum of the two covalent radii. Charges and volumes are Bader's, and are null where the program warned of unstable basins at or beside the guest, and for Be, whose charges proved erratic. Moments are Hirshfeld's, and in a host that is otherwise no magnet a small one on the cell alone may be an artefact. atoms_near lists those within 3.6 Å of the guest, by their x, y and z from it in Å. band is at the one k-point, and gives each image's distance of the guest from its start in Å, and its energy in eV. Of the other bands, an unfinished one was usually stopped as too high, so its top is no saddle, and one to no well ends under 0.05 eV below its top. band's_warnings are the program's own codes. estimated_change_at_a_relaxed_volume_eV comes from the pressures and the bulk modulus, and isn't included in any value.", "lab_check": "This sort of host hasn't been checked. In metallic glasses, changes between guests in the main method's mean activation over the host's own atom missed those in measured activation energies of diffusion by 105% of their size.", "known_errors": "Sites differ, and one guest's barriers in one host scatter by a median 60% of their mean. A missed path leaves a barrier too high. Twice as many bowed paths from another seed moved 48 barriers by a mean of 0.000 eV (0.0% of their mean size). Going from the one k-point to the mesh moved 1309 barriers of voids and vacancies by a mean of 0.05 eV (5% of their mean size), and a 3×3×3 mesh then moved 16 voids' barriers by a mean of 0.02 eV (1% of their mean size). VASP's r²SCAN, on the same structures, differed from 23 barriers by a mean of 0.005 eV (0.5% of their mean size). The test of a top's order left 13 voids' barriers unchanged, 12 of them in metallic glasses. Three more, in trial cells of nitrides, gave no comparison, as the repeat found a lower start. No larger cell was tried.", "the_host": {"cells": "3 periodic cells with no surface, chosen from four or five for a low energy and no strong Bragg peak, though so small a cell can be partly ordered or demixed. Learned potentials quenched them from the melt (NEP89, under 1 GPa, at about 600 K/ps; PET-MAD-S 1.6 at about 300 K/ps), with springs to keep hot anions from pairing. The learned PET-MAD-S 1.6 annealed each briefly and kept whichever of 430 or more local disturbances, swaps of unlike atoms among them, lowered it, and r²SCAN relaxed it to about zero stress. Such a glass can still settle further, and a deposited film can be more porous, less pure or crystalline.", "atoms_in_a_cell": {"Hf": 46, "N": 54, "Si": 12}, "in_r²SCAN_without_spin": {"density_g_cm3": 9.89, "one_cell's_rough_bulk_modulus_GPa": 170, "states_at_the_Fermi_level_per_eV_and_atom": 0.15, "mean_Bader_charges_e": {"Hf": 2.19, "N": -1.85, "Si": -0.09}}}, "over_the_hops": {"on_Hf_sites": {"substitution_energy_eV": {"count": 4, "mean": {"r²SCAN": 2.76, "PBEsol": 2.65, "RPBE": 2.46}, "r²SCAN's_range": [2.24], "r²SCAN's_standard_error": 0.31, "methods'_agreement_beyond_0.05_eV": {"on_each_member's_sign": {"agree": 4, "disagree": 0}, "on_each_pair's_order": {"agree": 6, "disagree": 0}}}, "activation_over_the_host's_own_atom_eV": {"count": 2, "mean": {"r²SCAN": -0.87, "PBEsol": -1.01, "RPBE": -0.75}, "r²SCAN's_range": [-1.51, -0.23], "r²SCAN's_standard_error": 0.64, "methods'_agreement_beyond_0.05_eV": {"on_each_member's_sign": {"agree": 2, "disagree": 0}, "on_each_pair's_order": {"agree": 1, "disagree": 0}}}}}, "hops": [{"hop": 1, "cell": 1, "between_sites_of": "Hf", "no_binding": "The guest's places with and without the vacancy are 1.4 Å apart, so the difference between two sites might count as binding.", "substitution_energy_eV": {"PBEsol": 3.26, "RPBE": 3.28}, "barrier_of_the_host's_own_atom_eV": {"r²SCAN": 1.19, "PBEsol": 1.19, "RPBE": 1.15}, "vacancy's_formation_energy_with_no_guest_eV": {"r²SCAN": 2.81, "PBEsol": 3.36, "RPBE": 2.31}, "in_r²SCAN": {"with_no_vacancy": {"distance_from_the_site_Å": 0.6, "neighbours": {"Hf": {"count": 5, "shortest_Å": 2.89, "mean_Å": 3.01}, "N": {"count": 3, "shortest_Å": 1.77, "mean_Å": 1.82}, "Si": {"count": 1, "shortest_Å": 2.54, "mean_Å": 2.54}}, "charge_e": 2.1, "volume_Å³": 8.2, "moment_μB": 0.0}, "at_the_start": {"neighbours": {"Hf": {"count": 2, "shortest_Å": 3.29, "mean_Å": 3.29}, "N": {"count": 3, "shortest_Å": 1.76, "mean_Å": 1.79}, "Si": {"count": 2, "shortest_Å": 2.49, "mean_Å": 2.51}}, "charge_e": 2.47, "volume_Å³": 7.0, "moment_μB": 0.0, "atoms_near": "N 0.92 -1.48 -0.27; N -0.66 0.78 -1.45; N 0.51 1.69 0.55; Si -2.13 -1.18 0.50; Si -0.91 2.29 -0.56; Si 0.35 -2.85 0.77; N 0.70 -0.93 2.80; N 3.12 -0.04 0.72; Hf 0.27 -2.55 -2.05; Hf -2.07 -0.59 -2.48; N -1.49 1.46 2.56; Hf 0.40 1.11 -3.29"}, "at_the_top": {"neighbours": {"N": {"count": 3, "shortest_Å": 1.7, "mean_Å": 1.73}, "Si": {"count": 1, "shortest_Å": 2.52, "mean_Å": 2.52}}, "charge_e": 2.89, "volume_Å³": 5.9, "moment_μB": 0.0, "atoms_near": "N 0.55 -1.60 -0.17; N -0.97 0.62 -1.29; N 0.24 1.60 0.66; Si -1.27 2.13 -0.41; N 2.70 -0.15 0.80; Si -2.72 -1.32 0.63; Si -0.03 -2.96 0.88; N 0.33 -1.05 2.89; Hf -0.12 -2.68 -1.97; Hf 0.02 1.01 -3.21; N 1.58 2.18 -2.15; Hf -2.44 -0.71 -2.35; Hf 1.51 3.10 -0.37; N -1.84 1.35 2.66; Hf 2.16 0.08 2.80; N -0.44 -1.12 -3.35"}, "moving_most_across_the_top": "the guest", "at_the_end": {"neighbours": {"Hf": {"count": 3, "shortest_Å": 2.9, "mean_Å": 2.99}, "N": {"count": 4, "shortest_Å": 1.71, "mean_Å": 1.78}}, "charge_e": 3.14, "volume_Å³": 3.5, "moment_μB": 0.0}, "jump_Å": 1.87, "neighbours_left_behind": 4, "other_atoms_that_moved_over_1_Å": [], "band": [[0.0, 0.0], [0.4, 0.19], [0.9, -0.35], [1.1, -0.54], [1.4, 0.15], [1.9, -0.65], [1.9, -0.68], [1.9, -0.74]], "moved_with_spin": false, "rise_in_the_cell's_pressure_from_start_to_top_GPa": -0.02, "estimated_change_at_a_relaxed_volume_eV": {"barrier": 0.0}}}, {"hop": 2, "cell": 1, "between_sites_of": "Hf", "doubts": ["Some of these results are doubtful; see the notes after them."], "substitution_energy_eV": {"r²SCAN": 2.24, "PBEsol": 2.24, "RPBE": 1.99}, "activation_over_the_host's_own_atom_eV": {"r²SCAN": -0.23, "PBEsol": -0.31, "RPBE": -0.34}, "barrier_of_the_host's_own_atom_eV": {"r²SCAN": 1.35, "PBEsol": 1.35, "RPBE": 1.36}, "vacancy's_formation_energy_with_no_guest_eV": {"r²SCAN": 2.23, "PBEsol": 2.63, "RPBE": 1.91}, "in_r²SCAN": {"with_no_vacancy": {"distance_from_the_site_Å": 0.6, "neighbours": {"Hf": {"count": 5, "shortest_Å": 2.9, "mean_Å": 3.01}, "N": {"count": 2, "shortest_Å": 1.81, "mean_Å": 1.82}, "Si": {"count": 1, "shortest_Å": 2.5, "mean_Å": 2.5}}, "charge_e": 1.11, "volume_Å³": 14.1, "moment_μB": 0.0}, "at_the_start": {"neighbours": {"Hf": {"count": 5, "shortest_Å": 2.88, "mean_Å": 3.03}, "N": {"count": 2, "shortest_Å": 1.84, "mean_Å": 1.85}, "Si": {"count": 1, "shortest_Å": 2.5, "mean_Å": 2.5}}, "charge_e": 1.08, "volume_Å³": 16.9, "moment_μB": 0.0, "atoms_near": "N -0.73 1.36 -1.01; N -1.69 -0.68 0.30; Si 1.48 -1.02 -1.74; Hf -2.14 -0.86 -1.71; Hf -1.36 -0.44 2.55; Hf -2.60 1.49 0.36; Hf 0.42 1.07 -2.83; N 1.75 2.48 -0.79; N 3.13 0.27 0.86; Hf 2.76 -1.69 0.45; Si -0.94 2.62 2.07; Hf -0.24 3.44 -0.55"}, "at_the_top": {"neighbours": {"Hf": {"count": 3, "shortest_Å": 2.73, "mean_Å": 2.99}, "Si": {"count": 1, "shortest_Å": 2.4, "mean_Å": 2.4}}, "charge_e": 0.06, "volume_Å³": 21.5, "moment_μB": 0.0}, "moving_most_across_the_top": "the guest", "jump_Å": 3.53, "neighbours_left_behind": 7, "other_atoms_that_moved_over_1_Å": ["N 1.1"], "band": [[0.0, 0.0], [0.8, 0.93], [1.2, 0.55], [1.8, 0.77], [2.8, 0.04], [2.3, 0.12], [2.3, 0.26], [2.7, 0.21], [3.8, -0.36], [3.5, -0.11], [3.5, 0.13]], "band's_warnings": ["neb_end_point"], "other_bands'_tops_eV": ["1.37 (unfinished)"], "moved_with_spin": false, "rise_in_the_cell's_pressure_from_start_to_top_GPa": -0.08, "estimated_change_at_a_relaxed_volume_eV": {"barrier": 0.0}}, "notes_on_the_results": {"doubts": ["Between its ends the band dips 0.4 eV below both, so the barrier isn't that of leaving the lowest state on the way."]}}, {"hop": 3, "cell": 2, "between_sites_of": "Hf", "substitution_energy_eV": {"r²SCAN": 2.72, "PBEsol": 2.61, "RPBE": 2.38}, "activation_over_the_host's_own_atom_eV": {"r²SCAN": -1.51, "PBEsol": -1.7, "RPBE": -1.16}, "barrier_of_the_host's_own_atom_eV": {"r²SCAN": 2.84, "PBEsol": 2.73, "RPBE": 2.54}, "in_r²SCAN": {"with_no_vacancy": {"distance_from_the_site_Å": 0.4, "neighbours": {"Hf": {"count": 4, "shortest_Å": 2.94, "mean_Å": 3.2}, "N": {"count": 3, "shortest_Å": 1.75, "mean_Å": 1.78}, "Si": {"count": 1, "shortest_Å": 2.4, "mean_Å": 2.4}}, "charge_e": 2.42, "volume_Å³": 6.5, "moment_μB": 0.0}, "at_the_start": {"neighbours": {"Hf": {"count": 3, "shortest_Å": 3.16, "mean_Å": 3.23}, "N": {"count": 3, "shortest_Å": 1.72, "mean_Å": 1.76}, "Si": {"count": 1, "shortest_Å": 2.41, "mean_Å": 2.41}}, "charge_e": 2.69, "volume_Å³": 5.6, "moment_μB": 0.0, "cell's_moment_μB": 0.1, "atoms_near": "N -1.68 0.13 0.35; N 0.55 -1.67 0.20; N 0.35 1.05 -1.39; Si 1.09 1.43 1.60; N 2.48 -0.82 -1.61; Hf -2.12 0.66 2.24; Hf 1.36 2.81 -0.87; Hf 1.29 0.24 -3.01; Hf -2.93 -1.54 0.12; Si 0.12 -0.11 3.34; Hf 2.63 -2.11 -0.01; N -1.97 -2.62 -1.31"}, "at_the_top": {"neighbours": {"Hf": {"count": 3, "shortest_Å": 3.03, "mean_Å": 3.11}, "N": {"count": 2, "shortest_Å": 1.67, "mean_Å": 1.72}, "Si": {"count": 1, "shortest_Å": 2.46, "mean_Å": 2.46}}, "charge_e": 2.09, "volume_Å³": 9.1, "moment_μB": 0.0}, "moving_most_across_the_top": "the guest", "at_the_end": {"neighbours": {"Hf": {"count": 4, "shortest_Å": 2.86, "mean_Å": 3.15}, "N": {"count": 4, "shortest_Å": 1.71, "mean_Å": 1.81}}, "charge_e": 3.07, "volume_Å³": 4.1, "moment_μB": 0.0}, "jump_Å": 2.97, "neighbours_left_behind": 4, "other_atoms_that_moved_over_1_Å": ["N 1.3"], "band": [[0.0, 0.0], [0.5, 0.8], [1.0, 0.89], [1.2, 1.06], [1.1, 0.75], [1.3, 0.89], [2.0, 1.49], [2.5, 1.21], [3.0, 0.49]], "moved_with_spin": false, "rise_in_the_cell's_pressure_from_start_to_top_GPa": -0.02, "estimated_change_at_a_relaxed_volume_eV": {"barrier": 0.0}}}, {"hop": 4, "cell": 3, "between_sites_of": "Hf", "no_binding": "The guest's places with and without the vacancy are 1.5 Å apart, so the difference between two sites might count as binding.", "doubts": ["Some of these results are doubtful; see the notes after them."], "substitution_energy_eV": {"r²SCAN": 2.45, "PBEsol": 2.49, "RPBE": 2.18}, "barrier_of_the_host's_own_atom_eV": {"r²SCAN": 1.84, "PBEsol": 1.82, "RPBE": 1.55}, "vacancy's_formation_energy_with_no_guest_eV": {"r²SCAN": 2.15, "PBEsol": 2.54, "RPBE": 1.77}, "in_r²SCAN": {"with_no_vacancy": {"distance_from_the_site_Å": 0.7, "neighbours": {"Hf": {"count": 5, "shortest_Å": 2.83, "mean_Å": 2.99}, "N": {"count": 4, "shortest_Å": 1.72, "mean_Å": 1.75}}, "charge_e": 3.13, "volume_Å³": 3.5, "moment_μB": 0.0}, "at_the_start": {"neighbours": {"Hf": {"count": 5, "shortest_Å": 2.8, "mean_Å": 3.09}, "N": {"count": 4, "shortest_Å": 1.74, "mean_Å": 1.8}}, "charge_e": 3.08, "volume_Å³": 3.9, "moment_μB": 0.0, "atoms_near": "N 0.36 0.86 -1.47; N 0.50 -1.60 -0.54; N -1.78 0.38 -0.01; N 1.40 0.06 1.22; Hf 1.99 -0.55 -1.90; N -0.18 2.06 2.07; N -0.78 -1.45 2.49; Hf 1.93 -2.17 1.03; Hf -1.79 0.97 -2.37; Hf 0.36 0.28 3.11; N -2.07 -2.55 -0.13; Hf -2.05 2.22 1.36; Hf -0.52 -3.21 -1.38; Hf -3.36 -1.07 -0.44"}, "at_the_top": {"neighbours": {"Hf": {"count": 5, "shortest_Å": 2.9, "mean_Å": 3.07}, "N": {"count": 5, "shortest_Å": 1.75, "mean_Å": 1.94}}, "charge_e": 3.01, "volume_Å³": 4.2, "moment_μB": 0.0, "cell's_moment_μB": 0.3}, "moving_most_across_the_top": "the guest", "at_the_end": {"neighbours": {"Hf": {"count": 4, "shortest_Å": 2.87, "mean_Å": 3.05}, "N": {"count": 4, "shortest_Å": 1.72, "mean_Å": 1.77}}, "charge_e": 3.12, "volume_Å³": 3.7, "moment_μB": 0.0, "cell's_moment_μB": 0.2}, "jump_Å": 2.29, "neighbours_left_behind": 5, "other_atoms_that_moved_over_1_Å": ["N 1.1", "N 1.0"], "band": [[0.0, 0.0], [0.6, 0.51], [1.0, 0.39], [1.6, -0.38], [1.8, -0.74], [1.9, -0.37], [2.1, 0.11], [2.3, -0.17]], "band's_warnings": ["neb_end_point"], "moved_with_spin": false, "rise_in_the_cell's_pressure_from_start_to_top_GPa": -0.65, "estimated_change_at_a_relaxed_volume_eV": {"barrier": -0.04}}, "notes_on_the_results": {"doubts": ["Between its ends the band dips 0.6 eV below both, so the barrier isn't that of leaving the lowest state on the way."]}}], "run_times": ["r²SCAN relaxations and elastic bands in our DFT code, for a hop into a vacancy, 3 runs (111 atoms): 30 to 61 s each on one H200.", "searches for lower electronic states, and single points in r²SCAN, PBEsol and RPBE, in our DFT code, 4 runs (111 atoms): 88 to 155 s each on one H200.", "a search for paths on the learned potential PET-MAD-S 1.6, 4 runs (111 atoms): 500 to 755 s each on 4 vCPUs (Intel Xeon).", "r²SCAN relaxations and elastic bands in our DFT code, for a hop into a vacancy, 5 runs (111 atoms): 40 to 109 s each on one H100.", "searches for lower electronic states, and single points in r²SCAN, PBEsol and RPBE, in our DFT code, 11 runs (111 to 112 atoms): 36 to 145 s each on one H100.", "r²SCAN relaxations in our DFT code, of a guest on the host's site, 4 runs (112 atoms): 212 to 948 s each on 8 vCPUs (AMD EPYC, Intel Xeon).", "r²SCAN relaxation of an element's crystal in our DFT code, 2 runs (2 atoms): 6 to 15 s each on 8 vCPUs (AMD EPYC).", "PBEsol relaxation of an element's crystal in our DFT code, 2 runs (2 atoms): 5 to 10 s each on 8 vCPUs (AMD EPYC).", "RPBE relaxation of an element's crystal in our DFT code, 2 runs (2 atoms): 6 to 11 s each on 8 vCPUs (AMD EPYC)."]}